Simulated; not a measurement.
{"formula": "LiCa2InO4", "space_group": "P2/m", "property": "orbital make-up of the electronic states", "method": {"name": "r²SCAN, with Löwdin's projections of the states", "program": "our DFT code", "known_error": "In our tests on 61 crystals, our DFT code and VASP agreed within 0.05 eV on a centre and 1 point on a share nine times in ten, but another choice of orbitals often changes a share by 10 to 60% of itself, and typically moves a centre by 0.1 eV, or by 0.3 for an early metal's d and 0.7 for a metal's p."}, "notes": ["Our DFT code projects the states on free atoms' orbitals, made orthogonal by Löwdin's method, and our own script averages over energy, so counts and shares are approximate.", "A shell's centre is the mean energy of the middle 80% of its filled states, over all its element's atoms, and its marks are the means around their 10% and 90% points. Its count includes its share of the bonds, so a formally empty shell has one too.", "What a shell has below the lowest energy that is counted, as in the 2s bands of N, O and F, is left out, so its count can be short.", "Energies are from the valence-band top, and states are counted down to −12 eV, or −17 for In 5s. A shell may have gaps between its marks, so its centre is a mean and needn't be a level. Weight in a distant band can pull a mark far out, and the centre too.", "The shares of the highest filled and the lowest empty state are means over any states that are degenerate with them. Those within 0.3 eV can differ, since a flatter band nearby can outweigh that state.", "The empty d shell of Ca is projected on for the shares, and not for the counts.", "The d shell of Ca is wide enough to take in part of the neighbours' states, so its weight in the filled states can be too high.", "These states are calculated without spin–orbit coupling, which would split In 5p.", "The remaining notes are on the crystal's structure and ground state.", "The gap in r²SCAN is typically 20 to 30% too narrow, by our tests."], "caution": "Some of these results are doubtful; see the notes after them.", "values": {"filled_shells": {"In 5s": {"electrons_per_atom": 0.7, "centre_eV": -4.52, "lower_mark_eV": -10.3, "upper_mark_eV": -4.1}, "In 5p": {"electrons_per_atom": 0.8, "centre_eV": -2.63, "lower_mark_eV": -3.3, "upper_mark_eV": -1.8}, "O 2p": {"electrons_per_atom": 5.2, "centre_eV": -1.4, "lower_mark_eV": -3.2, "upper_mark_eV": -0.4}}, "shares_within_0.3_eV_of_the_valence_band_top_percent": {"O 2p": 95, "Ca 3d": 2, "the rest": 3}, "shares_within_0.3_eV_of_the_conduction_band_bottom_percent": {"In 5s": 26, "O 2p": 15, "Ca 3d": 1, "the rest": 57}, "shares_of_the_highest_filled_state_percent": {"O 2p": 98, "the rest": 2}, "shares_of_the_lowest_empty_state_percent": {"In 5s": 26, "O 2p": 11, "Ca 3d": 1, "the rest": 61}}, "structure": {"cell": {"a": 5.532, "b": 3.331, "c": 5.595, "beta": 107.77}, "sites": [["Li", "1a", 0, 0, 0], ["Ca", "1e", 0.5, 0.5, 0], ["Ca", "1g", 0.5, 0, 0.5], ["In", "1f", 0, 0.5, 0.5], ["O", "2m", 0.2324, 0, 0.7459], ["O", "2n", 0.2439, 0.5, 0.2644]], "relaxed_in": "r²SCAN", "starting_structure": "a calculated one from the Alexandria database"}, "ground_state": {"method": "r²SCAN", "program": "our DFT code", "energy_above_hull_meV_per_atom": 57, "magnetic_order": "none"}, "notes_on_the_results": {"notes": ["The rest of the states lies in shells that aren't named, such as most elements' outer s, or in no orbital, as between the atoms. At the conduction-band bottom it is so large that the named shells are a poor description. Most metals' empty p shells aren't projected on, so their neighbours' counts and shares take in part of that weight."]}, "run_times": {"this_property": ["Our DFT code, r²SCAN single point with density of states, 2 runs (8 atoms, 200 k-points, 2,057-point k-mesh for the density of states): 18 to 24 s each on 16 vCPUs (Intel Xeon).", "Of these, the runs added for the analysis of the shells (methods run: r²SCAN) used 4.8 vCPU-minutes.", "Of these, the runs added for the analysis of the band edges (methods run: r²SCAN) used 6.4 vCPU-minutes.", "A calculation may also rest on runs that weren't added for it."]}}